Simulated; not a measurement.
{"subject": "MgZnO₂ with Si on 12.5% of the Zn sites (2.6×10²¹ cm⁻³)", "series": ["Dopants on 12.5% of the Zn sites of MgZnO₂ (2.6×10²¹ cm⁻³)", "Si on Zn in MgZnO₂"], "host": {"name": "MgZnO₂", "space_group": "Pmc2_1", "conventional_vectors_ang": {"a": [-3.265, 0.0, 0.0], "b": [0.0, 5.614, 0.0], "c": [0.0, 0.0, -5.153]}, "about": "Its lattice was relaxed beforehand in our DFT code, with r²SCAN. It's an ordered model of an alloy whose real crystals are usually disordered.", "conduction_edge_at": "Γ", "valence_edge_at": "Γ"}, "cell": {"about": "One neutral dopant in a periodic cell with the undoped lattice, so the dopants form an ordered array, all of them substitutional, with no pairs, clusters or compensating defects. It doesn't show whether so much can be dissolved, or how much of it would be active in a real sample. In particular, one neutral dopant can't form a negative DX centre by taking another's electron.", "formula": "Mg8Zn7O16Si", "nearest_dopants_apart_ang": 7.6, "vectors_ang": [[0.0, -5.614, 5.153], [0.0, 5.614, 5.153], [-6.529, 0.0, -5.153]]}, "structure": {"method": "r²SCAN in VASP 6.6.1 (our patched build), on a k-mesh of 4×4×4, shifted off Γ, with our own optimiser. PBEsol first relaxed 6 starts with no symmetry in a cell of 64 atoms: the dopant on its site, with its neighbours moved out or in, with a bond broken in either of two ways, and shaken. r²SCAN then relaxed the lowest few there, each with the symmetry that it nearly had, and the best once more with no symmetry and a bond stretched. That search was repeated in a cell of 32 atoms, where free electrons cost more, and its best form, if new, was tried too. The lowest, and up to five others that might be lower at this concentration, were then relaxed in this cell. A form with less symmetry is taken only if it's lower by about 0.03 eV. In r²SCAN, a dopant whose valence differs from the replaced atom's began with a moment, and unless one is given lost it, or was lower without it. A hybrid's own relaxation, which wasn't run, might trap a carrier that this leaves free. This form came from a start that we added for this case, in this cell. ", "known_error": "The search can miss a lower form for a dopant with two or more spare electrons. ", "site": "Zn site, beside 4 O", "point_group": "m", "keeps_the_site's_symmetry": true, "dopant's_move_ang": 0.13, "bonds_ang": ["O 1.692", "O 1.747", "O 1.762", "O 1.762", "O 1.796"], "the_replaced_atom's_bonds_ang": ["O 1.972", "O 1.983", "O 1.983", "O 1.991"], "atoms_near_the_dopant_ang": ["Si 0.000 0.000 0.000", "O 0.000 1.691 -0.063", "O 0.000 0.016 1.747", "O -1.520 -0.882 0.129", "O 1.519 -0.882 0.129", "O 0.000 -0.088 -1.794", "Mg 1.631 -0.889 2.307", "Mg -1.631 -0.889 2.308", "Zn 0.000 1.891 -2.466", "Mg -1.618 -0.975 -2.555", "Mg 1.618 -0.975 -2.555", "Mg -1.638 2.813 -0.135", "Mg 1.638 2.813 -0.135", "Mg 1.595 -2.891 -0.112", "Mg -1.595 -2.891 -0.112", "Zn 0.000 1.505 3.040", "Zn -3.420 0.019 -0.194", "Zn 3.420 0.019 -0.194", "O 0.000 -3.641 0.742", "O 3.259 1.879 0.443", "O -3.259 1.879 0.443"], "other_forms": [{"energy_over_it_eV": 0.44, "site": "Zn site, beside 4 O", "point_group": "m", "keeps_the_site's_symmetry": true, "dopant's_move_ang": 0.04, "bonds_ang": ["O 1.661", "O 1.661", "O 1.661", "O 1.664"]}], "notes": ["Here the host is distorted throughout the cell, which changes its bands too."]}, "lattice_strain": {"method": "r²SCAN in VASP 6.6.1 (our patched build): the doped cell's stress, less the undoped cell's and corrected for the plane waves' cutoff and the forces left on its atoms, over the host's stiffness. This is the strain that would free the cell, to first order, averaged over the dopant's orientations. It includes the free carriers' own effect. The bands below are at the undoped lattice, and the gap's further change is the undoped host's under this strain, in r²SCAN.", "known_error": "Against measured lattices, for 17 dopants in Si, Ge, diamond, GaAs, GaSb and two oxides, the median error in the strain over the dopants' density was 0.25 Å³, or 9%, with every sign right, which passed our check. In those oxides, Nb's in SrTiO₃ was 1% too large, and Sn's in In₂O₃ 37% too small. It has no layered host.", "mean_linear_strain_percent": -0.147, "by_axis_percent": {"along a": -1.203, "along b": -0.662, "along c": 1.423}, "linear_strain_over_the_dopants'_density_ang3": -0.56, "gap's_further_change_eV": -0.023}, "bands": {"method": "Each method is a self-consistent run in VASP 6.6.1 (our patched build) on the structure above, with a Gaussian smearing of 0.08 eV and no spin–orbit coupling. Our own script unfolds its orbitals by projecting them on the host's Bloch states. A doped cell's band edge is where most of the weight of the host's edge state has gone, so the dopant's own states may lie in the gap beyond it. Where the dopant splits degenerate states, an edge or valley is the mean of those that fold onto one k-point of the cell. Changes are from the same cell with no dopant, and an edge's own shift is against the mean potential at the cores of the host's atoms beyond the dopant's neighbours. A share on an atom is that of the weight within all the atoms' spheres. Carriers count as free where over half of their orbital (or 35%, if that gives a whole number of them) lies on the host's few states nearest the edge, or nearly all on its nearest dozen, and the edge itself holds some. Two filled orbitals that share one such state evenly count as one. The plane waves reach 430 eV, with the PAW files Mg_GW, O_GW, Si_GW and Zn_GW. Levels are from the doped cell's valence edge, and their ranges are over the k-points that were run. The dopant's own are the states with over a quarter of their weight on it, within the energies that were looked at. For these levels, an edge that isn't well defined is taken as the undoped cell's, aligned by the potential at the cores, or, in a cell with no free carriers or partly filled band, as its lowest empty level, if that is higher.", "known_error": "Which of a dopant's carriers are bound, and its own levels, weren't checked against measurements, and one dopant in a cell can't be a mixture of charge states. Mo on 6.25% of In₂O₃'s In sites has no free electrons here in HSE06, though measured Mo-doped films have 2 to 5×10²⁰ cm⁻³. In our tests on F in ZnO and Al in Si, a cutoff of 620 eV with finer grids moved the meta-GGAs' change of gap, Fermi level and mass by at most 1%. For Al in 54 atoms of Si, a finer k-mesh moved HSE06's by 3%, 1% and under 1%. The array's shape matters. For 147 dopants in two shapes of cell, scaled to one concentration, r²SCAN's change of gap differed by a median of 0.012 eV (28% of it), and for one in ten by over 0.04 eV, or more than its own size.", "HSE06, a screened hybrid": {"k_mesh": "3×3×3, through Γ", "spin": "It was run without spin.", "outcome": "It gives no free carriers.", "undoped_gap_eV": 3.845, "conduction_edge": {"note": "It isn't well defined, since the dopant spreads its weight over levels that lie well apart.", "split_between": [{"shift_eV": -1.592, "weight_percent": 47}, {"shift_eV": 1.314, "weight_percent": 42}]}, "valence_edge": {"note": "It isn't well defined, since the dopant spreads its weight over levels that lie well apart.", "split_between": [{"shift_eV": -0.446, "weight_percent": 16}, {"shift_eV": -0.03, "weight_percent": 46}]}, "gap_between_the_cell's_filled_and_empty_bands_at_the_k_points_run_eV": 2.182, "conduction_band_at_the_level_that_one_electron_for_each_dopant_would_reach": {"slope_over_the_undoped_band's": 0.76, "with_only_the_seven_nearest_put_down_to_the_array": 0.7, "with_the_array's_own_slowing": 0.56, "weight_kept_percent": 64, "on_the_dopant_percent": 2.8, "mostly_in_its_shell": "s", "on_the_replaced_atom_when_undoped_percent": 3.9}, "impurity_bands_in_the_gap": [{"range_at_its_few_k_points_eV": [2.25, 2.98], "on_the_dopant_percent": 2, "on_its_neighbours_percent": 2, "can_hold_electrons": 2}], "energies_looked_at_eV": [-1.2, 8.7], "notes": ["Its k-mesh is too coarse to give a wide band's mean level or filling, and may part one such band into several entries."]}, "r²SCAN, a meta-GGA": {"k_mesh": "6×6×6, shifted off Γ", "spin": "It was run without spin.", "outcome": "It gives no free carriers.", "undoped_gap_eV": 2.657, "conduction_edge": {"note": "It isn't well defined, since the dopant spreads its weight over levels that lie well apart.", "split_between": [{"shift_eV": -1.041, "weight_percent": 52}, {"shift_eV": 1.372, "weight_percent": 36}]}, "valence_edge": {"shift_eV": -0.129, "weight_kept_percent": 56, "on_the_dopant_percent": 0.1, "split_between": [{"shift_eV": -0.515, "weight_percent": 11}, {"shift_eV": -0.446, "weight_percent": 9}, {"shift_eV": -0.037, "weight_percent": 45}]}, "gap_between_the_cell's_filled_and_empty_bands_at_the_k_points_run_eV": 1.598, "conduction_band_at_the_level_that_one_electron_for_each_dopant_would_reach": {"slope_over_the_undoped_band's": 0.77, "with_only_the_seven_nearest_put_down_to_the_array": 0.7, "with_the_array's_own_slowing": 0.56, "weight_kept_percent": 63, "on_the_dopant_percent": 2.6, "mostly_in_its_shell": "s", "on_the_replaced_atom_when_undoped_percent": 3.9}, "impurity_bands_in_the_gap": [{"mean_eV": 0.11, "range_eV": [0.01, 0.16], "filled_percent": 100, "on_the_dopant_percent": 0, "on_its_neighbours_percent": 22, "can_hold_electrons": 2}, {"mean_eV": 2.37, "range_eV": [1.75, 2.56], "filled_percent": 100, "on_the_dopant_percent": 2, "on_its_neighbours_percent": 3, "can_hold_electrons": 2}], "energies_looked_at_eV": [-1.0, 7.7]}, "TASK, a meta-GGA made for band gaps": {"k_mesh": "6×6×6, shifted off Γ", "spin": "It was run without spin.", "outcome": "It gives no free carriers.", "undoped_gap_eV": 3.776, "conduction_edge": {"note": "It isn't well defined, since the dopant spreads its weight over levels that lie well apart.", "split_between": [{"shift_eV": -1.731, "weight_percent": 38}, {"shift_eV": 1.208, "weight_percent": 49}]}, "valence_edge": {"note": "It isn't well defined, since the dopant spreads its weight over levels that lie well apart.", "split_between": [{"shift_eV": -0.519, "weight_percent": 8}, {"shift_eV": -0.453, "weight_percent": 11}, {"shift_eV": -0.035, "weight_percent": 45}]}, "gap_between_the_cell's_filled_and_empty_bands_at_the_k_points_run_eV": 2.355, "conduction_band_at_the_level_that_one_electron_for_each_dopant_would_reach": {"slope_over_the_undoped_band's": 0.77, "with_only_the_seven_nearest_put_down_to_the_array": 0.69, "with_the_array's_own_slowing": 0.59, "weight_kept_percent": 66, "on_the_dopant_percent": 2.6, "mostly_in_its_shell": "s", "on_the_replaced_atom_when_undoped_percent": 4.3}, "impurity_bands_in_the_gap": [{"mean_eV": 2.48, "range_eV": [2.04, 2.63], "filled_percent": 100, "on_the_dopant_percent": 1, "on_its_neighbours_percent": 2, "can_hold_electrons": 2}], "energies_looked_at_eV": [-1.2, 8.5]}, "LAK, a meta-GGA made for gaps and bonding": {"k_mesh": "6×6×6, shifted off Γ", "spin": "It was run without spin.", "outcome": "It gives no free carriers.", "undoped_gap_eV": 2.852, "conduction_edge": {"note": "It isn't well defined, since the dopant spreads its weight over levels that lie well apart.", "split_between": [{"shift_eV": -1.127, "weight_percent": 51}, {"shift_eV": 1.328, "weight_percent": 38}]}, "valence_edge": {"note": "It isn't well defined, since the dopant spreads its weight over levels that lie well apart.", "split_between": [{"shift_eV": -0.503, "weight_percent": 10}, {"shift_eV": -0.442, "weight_percent": 11}, {"shift_eV": -0.027, "weight_percent": 44}]}, "gap_between_the_cell's_filled_and_empty_bands_at_the_k_points_run_eV": 1.675, "conduction_band_at_the_level_that_one_electron_for_each_dopant_would_reach": {"slope_over_the_undoped_band's": 0.78, "with_only_the_seven_nearest_put_down_to_the_array": 0.71, "with_the_array's_own_slowing": 0.57, "weight_kept_percent": 63, "on_the_dopant_percent": 2.7, "mostly_in_its_shell": "s", "on_the_replaced_atom_when_undoped_percent": 4.0}, "impurity_bands_in_the_gap": [{"mean_eV": 2.32, "range_eV": [1.73, 2.5], "filled_percent": 100, "on_the_dopant_percent": 2, "on_its_neighbours_percent": 2, "can_hold_electrons": 2}], "energies_looked_at_eV": [-1.2, 7.7]}, "agreement": "The methods agree on the number of free carriers."}, "run_times": ["PBEsol relaxation of a doped cell in VASP, 12 runs (32 to 64 atoms): 97 to 1,028 s each on 8 vCPUs (AMD EPYC, Intel Xeon).", "r²SCAN relaxation of a doped cell in VASP, 6 runs (32 to 64 atoms): 845 to 3,519 s each on 32 vCPUs (AMD EPYC, Intel Xeon).", "r²SCAN relaxation of a doped cell in VASP, 4 runs (32 atoms): 988 to 1,882 s each on 16 vCPUs (AMD EPYC, Intel Xeon).", "r²SCAN bands of the doped cell in VASP (32 atoms): 462 s on 32 vCPUs (AMD EPYC).", "r²SCAN stress of the doped cell in VASP (32 atoms): 638 s on 32 vCPUs (AMD EPYC).", "r²SCAN stress of the undoped cell in VASP (32 atoms): 444 s on 32 vCPUs (AMD EPYC).", "r²SCAN bands of the undoped cell in VASP (32 atoms): 404 s on 32 vCPUs (AMD EPYC).", "TASK bands of the doped cell in VASP (32 atoms): 465 s on 32 vCPUs (AMD EPYC).", "TASK bands of the undoped cell in VASP (32 atoms): 360 s on 32 vCPUs (AMD EPYC).", "LAK bands of the doped cell in VASP (32 atoms): 453 s on 32 vCPUs (Intel Xeon).", "LAK bands of the undoped cell in VASP (32 atoms): 574 s on 32 vCPUs (Intel Xeon).", "HSE06 bands of the doped cell in VASP (32 atoms): 2,159 s on 32 vCPUs (AMD EPYC).", "HSE06 bands of the undoped cell in VASP (32 atoms): 1,768 s on 32 vCPUs (Intel Xeon)."]}